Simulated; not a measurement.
{"formula": "MnTeO4", "space_group": "P2_1/c", "property": "magnetic ground state among collinear orders", "method": {"name": "r²SCAN+U (U = 1.7 eV on Mn)", "program": "dft", "known_error": "On oxides and halides with a U in our tests, it told rightly whether a magnet has a net moment or is an antiferromagnet in 158 of 184, missed measured ordered moments by 0.3 μB on average, and gave an order to 10 of 11 that really have none. Its competing phases and elements may have used any of our builds. Put on one zero, their energies agreed within 0.13 meV per atom in nine of ten, but about one magnetic run in fifty ended in another state."}, "notes": ["The moments are spins alone, and a site's is that within a sphere whose radius is about 0.4 of its atom's shortest bond.", "The values with spin–orbit coupling rest on a further run, with no atom moved and the spins started along c. All the others leave it out.", "In our tests on oxides of divalent Mn or Ni, the gap in r²SCAN with a U was mostly too narrow, by up to 1.8 eV."], "caution": "Some of these results are doubtful; see the notes after them.", "values": {"magnetic_order": "antiferromagnetic", "kind_of_order_is_decided_in_this_method": true, "net_moment_μB_per_formula_unit": 0.0, "site_moments_μB": {"Mn": [4.21, -4.21]}, "with_spin_orbit": {"sizes_of_spin_moments_μB": {"Mn": 4.21}}, "without_it_on_the_same_k_points": {"sizes_of_spin_moments_μB": {"Mn": 4.21}}, "list_of_orders": [{"order": "the ground state's order (spins opposed in all of the Mn–Mn pairs at 3.67 Å, none at 4.77 Å and all at 5.72 Å)", "energy_meV_per_magnetic_atom": -13.9}, {"order": "spins opposed in half of the Mn–Mn pairs at 3.67 Å, all at 4.77 Å and all at 5.72 Å", "energy_meV_per_magnetic_atom": -12.0}, {"order": "spins opposed in all of the Mn–Mn pairs at 3.67 Å, none at 4.77 Å and none at 5.72 Å", "energy_meV_per_magnetic_atom": -10.7}, {"order": "spins opposed in half of the Mn–Mn pairs at 3.67 Å, none at 4.77 Å and all at 5.72 Å", "energy_meV_per_magnetic_atom": -10.2}, {"order": "parallel spins", "energy_meV_per_magnetic_atom": 0}]}, "structure": {"cell": {"a": 5.724, "b": 4.765, "c": 5.584, "beta": 110.88}, "sites": [["Mn", "2a", 0, 0, 0], ["Te", "2d", 0.5, 0, 0.5], ["O", "4e", 0.1863, 0.1706, 0.3762], ["O", "4e", 0.3619, 0.7283, 0.6836]], "relaxed_in": "r²SCAN+U (U = 1.7 eV on Mn)", "starting_structure": "a calculated one from the Alexandria database"}, "ground_state": {"method": "r²SCAN+U", "program": "dft", "energy_above_hull_meV_per_atom": 26}, "notes_on_the_results": {"notes": ["By their coarse meshes of k-points, the list's energies can be several meV off.", "Learned potentials relaxed some other structures of this formula and put them higher, and DFT didn't calculate them, so one may still be lower.", "Spins are opposed in all of the Mn–Mn pairs at 3.67 Å and in none at 4.77 Å. The spins form alternating (1 0 −2) layers, 2.8 Å apart.", "This is the lowest state found from ten collinear starts. The list's distances and energies, per Mn, are from rougher runs with fewer k-points, on the structure relaxed from parallel spins. With the full k-points, and relaxed only where that promised a gain, this state lies 13.9 meV per Mn below parallel spins. Relaxing this order promised next to no gain, so its structure is the one to which the parallel start relaxed. The list leaves out further states, from −9.5 up."]}}